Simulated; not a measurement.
{"formula": "Sr2AgNpO6", "space_group": "C2/m", "property": "Bader charges", "method": {"name": "r²SCAN, with Bader's analysis of the density", "program": "our DFT code", "known_error": "In our tests on over 100 crystals, our DFT code's and VASP's mean charges of an element differed by 0.01 e in the median, and by about 0.3 e at most, in perchlorates, where our DFT code's match a calculation with all the electrons."}, "notes": ["A Bader charge is not an oxidation state: in a salt it's usually smaller, and in an alloy it also counts how the atoms share the space.", "Our own script averages the atoms' charges, and gives any maximum of the density on a bond between two like atoms of a non-metal or metalloid to those atoms.", "The values leave out spin–orbit coupling.", "The remaining notes are on the crystal's structure and ground state.", "A partly filled 5f shell has several states in r²SCAN, and a calculation can end in one that is up to 0.1 eV per atom above the lowest, with another gap and another ranking of the magnetic orders.", "The ground state's moments on neptunium are the spins alone, without the orbital moments that spin–orbit coupling brings. The real moments on neptunium, and their order, may be quite different, or they may vanish.", "r²SCAN puts the filled 5f levels of neptunium too high and the empty ones too low, so the real gap may be much wider than r²SCAN's, as it was by 1.5 to 2 eV in our tests of three dioxides.", "r²SCAN can choose the wrong magnetic order, or give one to a crystal that really has none."], "structure": {"cell": {"a": 10.745, "b": 5.763, "c": 5.822, "beta": 123.21}, "sites": [["Ag", "2a", 0, 0, 0], ["Sr", "4i", 0.2518, 0, 0.7241], ["Np", "2d", 0, 0.5, 0.5], ["O", "4i", 0.292, 0, 0.1837], ["O", "8j", 0.0635, 0.2506, 0.3183]], "relaxed_in": "r²SCAN", "starting_structure": "a calculated one from the Alexandria database"}, "values": {"mean_charges_e": {"Ag": 1.0, "Sr": 1.64, "Np": 2.73, "O": -1.17}, "mean_basin_volumes_Å3": {"Ag": 15.9, "Sr": 17.3, "Np": 13.9, "O": 14.4}}, "ground_state": {"method": "r²SCAN", "program": "our DFT code", "energy_above_hull_meV_per_atom": 48, "magnetic_order": "antiferromagnetic"}, "run_times": {"this_property": ["Our DFT code, r²SCAN single point with Bader charges (20 atoms, 150 k-points, spin-polarised): 32 s on 16 vCPUs (AMD EPYC)."]}}